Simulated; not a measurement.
{"formula": "PdS2", "space_group": "Pbca", "property": "relaxed structure and ground state", "method": {"name": "BEEF-vdW", "program": "VASP 6.6.1", "in_general": "The crystal is relaxed with density functional theory in VASP, a plane-wave PAW code, using BEEF-vdW, a nonlocal van der Waals functional that was trained on molecules, solids and surfaces, with spin. DFT starts from a learned potential's guess (PET-MAD or PET-OMat) where that lies near the starting structure, and from the starting structure too where the guess goes far. A few collinear magnetic orders are tried wherever a moment survives, and the relaxation keeps the starting symmetry unless such an order lowers it. All this is at 0 K, for perfectly ordered crystals, without zero-point energy, spin–orbit coupling or a Hubbard U. VASP gives the energies, forces and stresses, and our own optimiser moves the atoms and the cell, with the stress corrected for the finite cutoff."}, "structure": {"cell": {"a": 5.536, "b": 5.627, "c": 8.262}, "sites": [["Pd", "4a", 0, 0, 0], ["S", "8c", 0.1028, 0.1088, 0.4231]], "relaxed_in": "BEEF-vdW", "starting_structure": "a measured one from the Crystallography Open Database", "before_relaxation": {"space_group": "Pbca", "cell": {"a": 5.46, "b": 5.541, "c": 7.531}, "sites": [["Pd", "4a", 0, 0, 0], ["S", "8c", 0.107, 0.112, 0.425]]}}, "values": {"volume_Å3_per_atom": 21.45, "density_g_per_cm3": 4.4, "formation_energy_eV_per_atom": -0.247, "band_gap_eV": 0.4, "least_direct_gap_eV": 1.18, "magnetic_order": "none"}, "measured": ["Measured at an unlisted temperature: a = 5.460 Å, b = 5.541 Å and c = 7.531 Å (Grønvold and Røst, Acta Crystallographica 10, 329, 1957; COD 2310589). The relaxed volume is 13.0% larger. In the measured cell, the relaxed fractional coordinates put every atom within 0.04 Å of its measured place."], "notes_on_the_results": {"notes": ["Relaxed PdS₂: space group Pbca, 12 atoms in the primitive cell, 21.45 Å³ per atom, 4.40 g/cm³", "Neighbours: Pd has 4 S (2 at 2.36 and 2 at 2.37 Å) [PdS₄ square, angles 87 to 93°]. S has 1 S at 2.10 Å and 2 Pd at 2.36 and 2.37 Å. The shortest Pd–Pd distance is 3.95 Å.", "The strongest bonds, judged by their lengths, form layers, and the shortest contact between those is Pd–S at 3.59 Å.", "Formation energy: −0.247 eV per atom, from fcc Pd (space group Fm-3m, ferromagnetic in BEEF-vdW, unlike the real metal) and orthorhombic S₈ (space group Fddd).", "Magnetism: no moments survive from a start with parallel spins.", "Band gap (BEEF-vdW): 0.40 eV, indirect, from Γ to a point near k = (0.41, 0.46, 0). The least direct gap is 1.18 eV, at a point near k = (0.29, 0, 0). Here k is in the reciprocal axes of the conventional cell."]}, "run_times": {"this_calculation": ["VASP, BEEF-vdW single point, 2 runs (12 atoms): 66 s (24 k-points, spin-polarised, light settings) and 2.0 min (128 k-points) on 16 vCPUs (AMD EPYC).", "The learned potential PET-OMat, finite-difference Hessian to precondition DFT's relaxation, 2 runs (12 atoms): 11 s each on 4 vCPUs (AMD EPYC).", "VASP, BEEF-vdW relaxation, 2 runs (12 atoms): 3.3 min (36 k-points, 4 steps) and 4.2 min (72 k-points, 3 steps) on 16 vCPUs.", "VASP, BEEF-vdW single point with band energies (12 atoms, 72 k-points, bands at 174 k-points): 6.0 min on 16 vCPUs (AMD EPYC).", "Together these used 4.5 vCPU-hours."]}}